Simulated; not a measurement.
{"formula": "Ca3NiAl3Si2", "space_group": "P-62m", "property": "optical response and colour of a metal", "method": {"name": "r²SCAN", "program": "dft", "known_error": "In our tests on 21 metals, its reflectance near 633 nm missed the measured one by 4 percentage points in the median, but by 19 to 28 in copper, TiN and AuAl₂, and in an earlier test by 38 in VN."}, "notes": ["The spectrum is that of independent particles, without local fields or spin–orbit coupling. The free electrons' damping isn't calculated, but taken as 0.1 eV. The transitions between bands are smeared by 0.1 eV, and their lifetimes, which would smooth peaks and dips, are left out.", "A reflectance is a flat surface's at normal incidence, and the colour is that of its mirror reflection in daylight. They and ε are means over polarisations. The film is free-standing and has that mean ε, and the sunlight is AM1.5G. The sphere is far smaller than the wavelength, and a value for a range is a mean over photon energy. The dip is the lowest clear local minimum from 390 to 750 nm, and its place is only rough.", "The lowest plasmon is taken as the first energy at which ε₁ rises through zero with an ε₂ under 2, or under 5 if that zero is sharp. The strongest peak of energy loss can lie far higher. Over 8 eV ε₁ often grazes zero, so the plasmon can be many eV wide, and another zero could have counted. Its energy hasn't been tested against measurement."], "structure": {"cell": {"a": 6.85, "c": 4.319}, "sites": [["Ca", "3f", 0.4167, 0, 0], ["Ni", "1a", 0, 0, 0], ["Al", "3g", 0.7684, 0, 0.5], ["Si", "2d", "1/3", "2/3", 0.5]], "relaxed_in": "r²SCAN", "starting_structure": "a calculated one from the Alexandria database"}, "values": {"unscreened_plasma_energy_of_free_electrons_eV": 3.28, "least_unscreened_plasma_energy_over_polarisations_eV": 2.71, "polarisation_of_plasmon_and_onset": "across c", "lowest_plasmon_eV": 13.91, "interband_onset_eV": null, "reflectance_percent": {"450 nm": 49, "550 nm": 57, "633 nm": 55, "650 nm": 53}, "permittivity_at_633_nm": {"ε1": 7.4, "ε2": 27}, "dip_in_reflectance": {"wavelength_nm": 480, "reflectance_percent": 45}, "interband_ε2": {"0.5 eV": 7.3, "0.75 eV": 8.1, "1 eV": 23, "1.25 eV": 36, "1.5 eV": 21, "2 eV": 27, "3 eV": 15, "5 eV": 5.9}, "colour_CIELAB": {"L*": 79, "a*": -1, "b*": 8, "C*": 8}, "sunlight_absorbed_by_an_opaque_piece_percent": 48, "daylight_through_a_10_nm_film_percent": 21, "width_of_hyperbolic_range_eV": 0.0, "absorption_of_a_small_sphere_in_water_um2_per_um3": {"400 to 700 nm": 15, "700 to 1350 nm": 4.6}, "mean_interband_ε2_from_800_to_2500_nm": 20}, "ground_state": {"method": "r²SCAN", "program": "dft", "energy_above_hull_meV_per_atom": 68, "magnetic_order": "none"}, "notes_on_the_results": {"notes": ["The free electrons' plasma energy is 3.28 eV (3.5 across c and 2.7 along c). The plasmon is given for light polarised across c, where the crystal conducts best. That polarisation's ε₁ first rises through zero at 0.63 eV, but with an ε₂ of 12 that is too damped to count as a plasmon. The lowest zero that is sharp, or has little loss, is the plasmon at 13.91 eV.", "Up to 8 eV, the mean ε₂ of the transitions between bands has local peaks of 37 at 1.2 eV and 27 at 2.0 eV. For light polarised across c, the ε₂ of the transitions between bands is already over 1 at 0.3 eV, the lowest energy that is looked at, so no onset is given. A clear window, in which it stays under 1 just above the plasmon, is looked for only where the plasmon lies under 5 eV.", "At 633 nm, depending on the polarisation, it reflects 55% across c and 57% along c, a contrast of 3 points by the unrounded values.", "Between 0.5 and 5 eV, a small sphere of it in water absorbs with its most prominent peak at 2.51 eV, where its cross-section for each volume is 21 μm² per μm³ and ε is −1.4 + 8.6i for the polarisation that absorbs most. By 5 eV that cross-section has risen further, to 88. The sphere's plasmon needs ε₁ near −3.5 and a small ε₂.", "From 2.78 eV to 4.42 eV, ε₁ is negative for one polarisation and positive for another, and that is the widest of several such stretches. But to count as hyperbolic it has to be larger in size than ε₂ in both, and no such range is 0.05 eV wide. Within that stretch it comes nearest at 4.11 eV, where ε is −5.4 + 12i across c and 5.1 + 12i along c."]}, "run_times": {"this_property": ["r²SCAN single point with independent-particle optics (9 atoms, 490 k-points, 104 bands, k·p interpolation between the k-points): 80 s on 4 vCPUs (AMD EPYC)."]}}